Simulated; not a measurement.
{"formula": "CuAlCl4", "space_group": "P-42c", "property": "Raman spectrum", "method": {"name": "harmonic modes at Γ, from force constants, Born charges and Raman tensors by perturbation theory in r²SCAN, with Placzek's formula for a powder's areas at 532 nm and 300 K, off resonance", "program": "The DFT code, with our own scripts for the modes, their symmetries and their areas", "known_error": "In our tests on 40 insulators, half of 110 measured Raman lines were met within 1.4%, and nine in ten within 7%; the line of largest area was the one that is measured strongest in 8 of 10 crystals (whose spectra we took from memory), and no efficiency was set against a measured one."}, "notes": ["Strongest means of largest area. Widths aren't calculated, and a narrow line may stand taller.", "Only a few kinds of bond are examined in naming a mode's motion, so it may also stretch others.", "Polar modes are given at their transverse frequencies, with only the Raman area that is scattered within about 15 cm⁻¹ of those. Their longitudinal and oblique waves scatter at other frequencies, and are left out of the lines, the total and the shares.", "Copper's filled 3d levels lie too high in r²SCAN, which often makes the gap far too narrow, so the electrons' response may be several times too large.", "Stability away from Γ wasn't calculated.", "The remaining notes are on the crystal's structure and ground state.", "r²SCAN puts Cu's and Ag's filled d levels too high, so such a compound's gap is typically 1 to 2 eV too narrow, and can close."], "caution": "Some of these results are doubtful; see the notes after them.", "structure": {"cell": {"a": 5.432, "c": 10.016}, "sites": [["Cu", "2e", 0, 0, 0], ["Al", "2b", 0.5, 0, 0.25], ["Cl", "8n", 0.2329, 0.2711, 0.6278]], "relaxed_in": "r²SCAN", "starting_structure": "a calculated one from the Materials Project"}, "values": {"lines_allowed_by_symmetry": 20, "strongest_line_cm-1": 345, "strongest_line_percent_of_area": 31, "strongest_line_efficiency_1e-9_per_cm_per_sr": 110, "total_efficiency_1e-9_per_cm_per_sr": 360, "lines": [{"frequency_cm-1": 52, "symmetry": "E", "area_percent_of_strongest": 7, "kinetic_energy_and_motion": "Cu 64%, Cl 33%"}, {"frequency_cm-1": 60, "symmetry": "B2", "area_percent_of_strongest": 20, "kinetic_energy_and_motion": "Cu 50%, Cl 49%"}, {"frequency_cm-1": 61, "symmetry": "E", "area_percent_of_strongest": 53, "kinetic_energy_and_motion": "Cl 75%, Cu 20%"}, {"frequency_cm-1": 66, "symmetry": "E", "area_percent_of_strongest": 4, "kinetic_energy_and_motion": "Cl 99%"}, {"frequency_cm-1": 74, "symmetry": "B1", "area_percent_of_strongest": "<1", "kinetic_energy_and_motion": "Cu 85%, Cl 15%"}, {"frequency_cm-1": 89, "symmetry": "E", "area_percent_of_strongest": 5, "kinetic_energy_and_motion": "Cu 44%, Cl 36%, Al 20%"}, {"frequency_cm-1": 128, "symmetry": "B1", "area_percent_of_strongest": 4, "kinetic_energy_and_motion": "Cl 98%"}, {"frequency_cm-1": 131, "symmetry": "A1", "area_percent_of_strongest": "<1", "kinetic_energy_and_motion": "Cl 100%"}, {"frequency_cm-1": 165, "symmetry": "E", "area_percent_of_strongest": 4, "kinetic_energy_and_motion": "Cl 75%, Al 23%"}, {"frequency_cm-1": 169, "symmetry": "B2", "area_percent_of_strongest": 4, "kinetic_energy_and_motion": "Cl 76%, Al 22%"}, {"frequency_cm-1": 185, "symmetry": "B2", "area_percent_of_strongest": 1, "kinetic_energy_and_motion": "Cl 80%, Cu 20%"}, {"frequency_cm-1": 187, "symmetry": "E", "area_percent_of_strongest": 2, "kinetic_energy_and_motion": "Cl 71%, Cu 28%"}, {"frequency_cm-1": 215, "symmetry": "B1", "area_percent_of_strongest": 35, "kinetic_energy_and_motion": "Cl 87%"}, {"frequency_cm-1": 219, "symmetry": "A1", "area_percent_of_strongest": 13, "kinetic_energy_and_motion": "Cl 100%"}, {"frequency_cm-1": 228, "symmetry": "E", "area_percent_of_strongest": 71, "kinetic_energy_and_motion": "Cl 80%"}, {"frequency_cm-1": 339, "symmetry": "B1", "area_percent_of_strongest": "<1", "kinetic_energy_and_motion": "Cl 100%"}, {"frequency_cm-1": 345, "symmetry": "A1", "area_percent_of_strongest": 100, "kinetic_energy_and_motion": "Cl 100%"}, {"frequency_cm-1": 466, "symmetry": "B2", "area_percent_of_strongest": "<1", "kinetic_energy_and_motion": "Al 65%, Cl 35%; stretches Al–Cl"}, {"frequency_cm-1": 473, "symmetry": "E", "area_percent_of_strongest": 2, "kinetic_energy_and_motion": "Al 64%, Cl 36%; stretches Al–Cl"}, {"frequency_cm-1": 483, "symmetry": "E", "area_percent_of_strongest": "<1", "kinetic_energy_and_motion": "Al 66%, Cl 34%; stretches Al–Cl"}], "optical_modes_by_where_symmetry_allows_them": {"Raman": "3A1 + 4B1", "Raman and infrared": "4B2 + 9E", "neither Raman nor infrared": "4A2"}, "mean_electronic_permittivity": 2.91}, "ground_state": {"method": "r²SCAN", "program": "dft", "energy_above_hull_meV_per_atom": 0, "magnetic_order": "none"}, "notes_on_the_results": {"notes": ["The line at 228 cm⁻¹ is 71% as strong as the strongest, so the calculation's error could make them change places.", "In the vibration at 345 cm⁻¹, with the largest move of an atom taken as 0.1 Å, the first-order changes of length include +0.10 Å for Al–Cl (2.16 Å long) and −0.05 Å for Cu–Cl (2.33 Å long)."]}, "run_times": {"this_property": ["r²SCAN DFPT Γ-point phonons, permittivity and Born charges with their ground state (12 atoms, 36 k-points, further k-points of its own for the field's response): 62 s on 4 vCPUs (Intel Xeon 6975P-C).", "r²SCAN DFPT Raman tensors and χ⁽²⁾ with their ground state (12 atoms, 18 k-points, 75-point k-mesh for the density and further k-points of its own for the field's response): 23 s on 16 vCPUs (AMD EPYC).", "Together these used 10 vCPU-minutes."]}}